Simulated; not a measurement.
{"formula": "C14H14CdO8", "space_group": "P-1", "property": "effective masses", "method": {"name": "r²SCAN+rVV10 without spin–orbit coupling or phonons, as the bare bands' conductivity masses, averaged over each edge's carriers at 300 K", "program": "The DFT code and BoltzTraP2 26.3.1"}, "notes": ["A carrier's mass is the harmonic mean over directions.", "The distance to the next band is the least at one k-point, among the states within 0.1 eV of the edge.", "A density-of-states mass gives the effective density of states at 300 K, and can lie under the conductivity mass where a band isn't parabolic.", "Values are capped at 50 mₑ. A heavier mass is only rough, and the interpolation's noise can make it far too light.", "Coordinates of k are in the reciprocal axes of the conventional cell.", "The remaining notes are on the crystal's structure and ground state.", "The gap in r²SCAN+rVV10 is typically 20 to 30% too narrow, by our tests."], "caution": "Some of these results are doubtful; see the notes after them.", "structure": {"cell": {"a": 6.884, "b": 8.092, "c": 12.956, "alpha": 90.99, "beta": 83.46, "gamma": 71}, "sites": [["Cd", "2i", 0.1218, 0.2712, 0.0175], ["H", "2i", 0.0569, 0.8345, 0.4541], ["H", "2i", 0.0811, 0.6733, 0.6142], ["H", "2i", 0.077, 0.4704, 0.2483], ["H", "2i", 0.1457, -0.0034, 0.8699], ["H", "2i", 0.136, 0.0419, 0.6929], ["H", "2i", 0.2107, -0.0008, 0.3385], ["H", "2i", 0.3088, 0.6737, 0.0585], ["H", "2i", 0.3827, -0.0317, 0.8863], ["H", "2i", 0.2618, 0.6692, 0.7817], ["H", "2i", 0.2215, 0.8387, 0.9964], ["H", "2i", 0.3102, 0.4688, 0.7091], ["H", "2i", 0.3062, 0.8151, 0.2468], ["H", "2i", 0.3713, 0.7706, 0.4276], ["H", "2i", 0.3842, 0.6315, 0.5936], ["C", "2i", 0.0703, 0.3382, 0.3903], ["C", "2i", 0.0931, 0.1789, 0.5523], ["C", "2i", 0.1565, 0.4167, 0.3139], ["C", "2i", 0.1762, 0.266, 0.4746], ["C", "2i", 0.1983, 0.1107, 0.6336], ["C", "2i", 0.232, 0.0642, 0.1806], ["C", "2i", 0.2884, 0.4449, 0.8703], ["C", "2i", 0.3122, 0.9459, 0.266], ["C", "2i", 0.3523, 0.5294, 0.7758], ["C", "2i", 0.3574, 0.4241, 0.3182], ["C", "2i", 0.3751, 0.2806, 0.481], ["C", "2i", 0.3938, 0.129, 0.6409], ["C", "2i", 0.4638, 0.3602, 0.4008], ["C", "2i", 0.4805, 0.2129, 0.5666], ["O", "2i", 0.0442, 0.1019, 0.1687], ["O", "2i", 0.093, 0.4719, 0.8891], ["O", "2i", 0.1838, 0.7451, 0.0316], ["O", "2i", 0.2372, 0.0087, 0.9196], ["O", "2i", 0.3545, 0.1222, 0.1239], ["O", "2i", 0.4143, 0.3491, 0.9235], ["O", "2i", 0.4326, 0.4973, 0.2353], ["O", "2i", 0.4827, 0.0587, 0.7254]], "relaxed_in": "r²SCAN+rVV10", "starting_structure": "a measured one from the Crystallography Open Database"}, "values": {"electron_mass_mₑ": 7.0, "electron_masses_by_direction_mₑ": {"at 5° from [1−10]": 3.4, "at 5° from [110]": 7.5, "normal to the ab plane": "over 50"}, "electron_density_of_states_mass_mₑ": 5.7, "effective_density_of_conduction_states_at_300_K_per_cm3": 3.4e+20, "conduction_bottom_at": "Γ", "distance_to_the_next_conduction_band_eV": 0.21, "hole_mass_mₑ": 7.2, "hole_masses_by_direction_mₑ": {"at 4° from the normal to the ac plane": 4.3, "along a": 5.3, "normal to the ab plane": "over 50"}, "hole_density_of_states_mass_mₑ": 8.3, "effective_density_of_valence_states_at_300_K_per_cm3": 6e+20, "valence_top_at": "near k = (0.19, 0.36, 0.47)", "distance_to_the_next_valence_band_eV": 0.02}, "ground_state": {"method": "r²SCAN+rVV10", "program": "dft", "energy_above_hull_meV_per_atom": 173, "magnetic_order": "none"}, "notes_on_the_results": {"notes": ["Electrons, whose edge lies at Γ: 3.39 mₑ at 5° from [1−10], 7.45 at 5° from [110] and 480 normal to the ab plane, with a harmonic mean of 6.95. Their density-of-states mass, with all bands and valleys, is 5.70 mₑ. At the edge's own wavevector, the next band lies 0.45 eV higher. Among the states within 0.1 eV of the edge, that vertical distance falls to about 0.21 eV.", "Holes, whose edge lies at a point near k = (0.19, 0.36, 0.47): 4.33 mₑ at 4° from the normal to the ac plane, 5.31 along a and 4900 normal to the ab plane, with a harmonic mean of 7.15. Their density-of-states mass, with all bands and valleys, is 8.26 mₑ. At the edge's own wavevector, the next band lies 0.20 eV lower. Among the states within 0.1 eV of the edge, that vertical distance falls to about 0.02 eV."], "on_the_method": {"known_error": "We have no test on bands as narrow as its electrons' and holes', whose masses depend strongly on the functional, and whose real carriers often hop as small polarons."}}, "run_times": {"this_property": ["r²SCAN+rVV10 single point with band energies, 6 runs (74 atoms, 18 k-points): from 13 s (bands at 1 k-point) to 87 s (bands at 320 k-points) on 16 vCPUs (AMD EPYC), summing to 5.6 min.", "BoltzTraP2, band interpolation and Boltzmann transport (74 atoms, 6 bands, 447 irreducible k-points): 5 s on 4 vCPUs (AMD EPYC).", "Together these used 89 vCPU-minutes."]}}